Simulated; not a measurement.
{"formula": "SrCuAs2", "space_group": "I4/mmm", "property": "Bader charges", "method": {"name": "r²SCAN, with Bader's analysis of the density", "program": "our DFT code", "known_error": "In our tests on over 100 crystals, our DFT code's and VASP's mean charges of an element differed by 0.01 e in the median, and by about 0.3 e at most, in perchlorates, where our DFT code's match a calculation with all the electrons."}, "notes": ["Sites are numbered by element in the order of the structure's list, and are given only where an element's atoms differ by 0.05 e or more.", "A Bader charge is not an oxidation state: in a salt it's usually smaller, and in an alloy it also counts how the atoms share the space.", "Our own script averages the atoms' charges, and gives any maximum of the density on a bond between two like atoms of a non-metal or metalloid to those atoms.", "Electrons between the atoms, as in an electride, count as an atom's unless the density has a maximum there."], "structure": {"cell": {"a": 3.925, "c": 22.487}, "sites": [["Sr", "4e", 0, 0, 0.1174], ["Cu", "4d", 0, 0.5, 0.25], ["As", "4c", 0, 0.5, 0], ["As", "4e", 0, 0, 0.3151]], "relaxed_in": "r²SCAN", "starting_structure": "a calculated one from the Alexandria database"}, "values": {"mean_charges_e": {"Sr": 1.41, "Cu": 0.19, "As": -0.8}, "charges_of_unlike_sites_e": {"As1": -0.56, "As2": -1.03}, "mean_basin_volumes_Å3": {"Sr": 18.9, "Cu": 13.4, "As": 27.1}}, "ground_state": {"method": "r²SCAN", "program": "our DFT code", "energy_above_hull_meV_per_atom": 67, "magnetic_order": "none"}, "notes_on_the_results": {"notes": ["The remaining notes are on the crystal's structure and ground state.", "The crystal's relaxation began in space group Fmmm with 8 atoms in the primitive cell, and ended within 0.03 Å of the higher symmetry of space group I4/mmm.", "Another structure of this formula, one from Alexandria in space group Cmcm, lies 41 meV per atom below the crystal."]}, "run_times": {"this_property": ["Our DFT code, r²SCAN single point with Bader charges (8 atoms, 675 k-points): 38 s on 4 vCPUs (Intel Xeon)."]}}